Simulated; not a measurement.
{"formula": "BaCuBi", "space_group": "P-6m2", "property": "band gap", "method": {"name": "HSE06, without phonons or spin–orbit coupling, but for the values that name the coupling", "program": "dft", "known_error": "In our tests on 80 compounds of Cu or Ag, HSE06 missed the measured gap by 0.35 eV on average, and was usually too narrow."}, "notes": ["The change that spin–orbit coupling makes to the gap is from HSE06 made self-consistent with it."], "caution": "Some of these results are doubtful; see the notes after them.", "values": {"band_gap_eV": 0.15, "gap_type": "indirect", "valence_top_at": "A", "conduction_bottom_at": "Γ", "least_direct_gap_eV": 0.85, "least_direct_gap_at": "Γ", "band_gap_with_spin_orbit_eV": 0.0}, "structure": {"cell": {"a": 4.655, "c": 4.846}, "sites": [["Ba", "1a", 0, 0, 0], ["Cu", "1d", "1/3", "2/3", 0.5], ["Bi", "1f", "2/3", "1/3", 0.5]], "relaxed_in": "r²SCAN+rVV10", "starting_structure": "a calculated one from the Alexandria database"}, "ground_state": {"method": "r²SCAN+rVV10", "program": "dft", "energy_above_hull_meV_per_atom": 77, "band_gap_eV": 0.0, "band_gap_with_spin_orbit_eV": 0.0, "magnetic_order": "none"}, "notes_on_the_results": {"notes": ["With the coupling, any gap is under 0.05 eV.", "The remaining notes are on the crystal's structure and ground state.", "Another structure of this formula, a measured one (COD 1527798) in space group P6_3/mmc, lies 15 meV per atom below the crystal.", "The ground state's bands, in r²SCAN+rVV10, touch or overlap only slightly, and that functional can close a real gap.", "Spin–orbit coupling takes the ground state's density of states at the Fermi level from 0.09 to 0.14 per eV per atom."]}, "run_times": {"this_property": ["HSE06 single point (3 atoms, 6×6×6 k-mesh): 13 s on 16 vCPUs (AMD EPYC).", "HSE06 single point with band energies (3 atoms, 6×6×6 k-mesh, bands at 3 k-points): 16 s on 16 vCPUs (AMD EPYC).", "HSE06+SOC single point (3 atoms, 6×6×6 k-mesh): 49 s on 16 vCPUs (AMD EPYC).", "Together these used 21 vCPU-minutes."]}}